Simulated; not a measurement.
{"property": "formation energy and charge levels of a defect in a 2D semiconductor or insulator", "host": "monolayer SnSe₂ (1T)", "formula": "SnSe2", "defect": "the atoms of CN on a site of Se", "symbol": "CN_Se", "series": ["Groups on a site of Se, in monolayer SnSe₂, with what is put in changing", "Monolayers with CN on the site of an anion, with the host changing"], "method": "Plane-wave PAW DFT in our DFT code, on a free-standing monolayer that repeats only in its plane, with no symmetry and no vibrations. r²SCAN+rVV10 made 88 rough relaxations in a cell of 36 sites at one k-point, from different sites, remade bonds, random moves and net spins, and from the lowest neutral shapes among 120 relaxations in a learned potential. The search had no starts from the learned potential PET-MAD. In 3,051 other cases its starts gave a neutral form over 0.1 eV (4% of a typical gap) below the other first starts' in 1.0%, and such a form of another defect in 2.4%. That test covered only neutral states. r²SCAN+rVV10 relaxed the lowest few at each charge in the main cell of 108 sites at Γ, and HSE06, which has no dispersion here, relaxed the lowest few of those, and each charge's shape at the next. r²SCAN+rVV10 also tried HSE06's lowest. rev-vdW-DF2 relaxed only r²SCAN+rVV10's lowest, or failing that HSE06's. Each of these three functionals has its own lattice, which is held. Forces were brought under 0.025 eV/Å. The charges from −2 to +2 were tried. The screened hybrid is a single point on HSE06's structure. It is r²SCAN with a share of exact exchange that follows the sheet's calculated screening, from 10% at short range to 100% at long range. Spin–orbit coupling is only in the values that name it, which are single points with any moment along the normal. Each listed charge's lowest state in the main cell was tested by our DFT code's search for lower electronic states. A charged cell is corrected to a lone defect by our own form of the dielectric-slab correction (after Komsa and others, Phys. Rev. X 4, 031044), with r²SCAN+rVV10's static polarisabilities and the far atoms' potentials.", "lab_check_and_known_error": "This kind missed its lab check for levels, sites and ionisation energies, and passed it for the type of doping. The levels were measured by tunnelling in Mo and W dichalcogenides on substrates, while these sheets are free, and are themselves uncertain by 0.1 to 0.35 eV. With spin–orbit shifts added, HSE06's one-electron levels missed 21 measured depths by 0.30 eV on average (14% of the gap, against a mark of 10%), mostly by being shallower, and ordered 87% of clearly different pairs rightly. Its charge transition levels missed 12 by 0.29 eV (15%), the screened hybrid's by 0.27 (14%), and both ordered only 55% rightly. HSE06 had the measured type of doping in 24 of 26 cases, and the site, shape or spin in 10 of 14, some of them measured on thicker crystals, and two hosts' ionisation energies missed by 3% on average. Before doubtful measurements were set aside those were 25 of 29, 10 of 15 and, for three hosts, 6%. No formation energy was checked against a measurement. In r²SCAN+rVV10, and mostly in Mo and W dichalcogenides, a cell about twice as large moved formation energies and levels by 0.02 eV on average (under 1% of the mean energy or gap), though a shallow carrier's can move by 0.2. In that functional VASP repeated 49 formation energies to 0.02 eV on average (0.7% of their mean size), and 99 levels to under 0.01 eV (0.3% of the gap). In 59 cases from across this kind, a search with three times the starts found an HSE06 state that was over 0.1 eV lower (4% of a typical gap) at 10 of 195 charges, by up to 0.85 eV, though at none in a Mo or W dichalcogenide.", "definitions": "A defect counts as named while its guests stay near their sites and no other atom leaves its own by most of a bond. Other defects of the same atoms, such as swaps, weren't searched in full. Charge transition levels are thermodynamic, between the lowest shapes and spins found at each charge, and include the weakly screened energy of charging a sheet in vacuum. Of the band gaps, only the screened hybrid's and G₀W₀'s have that energy too, so a level just beyond another method's edge (a negative depth) can be inside a free sheet's gap. The screened hybrid's depths can be a few tenths of an eV too large, as its gap is mostly wider than G₀W₀'s and lacks spin–orbit coupling. A substrate or a dielectric would narrow the gap, and make donors and acceptors shallower. A carrier spreads over the cell if its mean weight on the outer half of the atoms is over 60% of that on all. A charge that is only such a carrier isn't counted, and a method that doesn't hold a charge has no value for its levels. A defect that is positive at mid-gap acts as a donor, and one that is negative as an acceptor, while a neutral one may still be a deep trap. There two charges are given where a level lies within 0.1 eV, and a neutral defect's spread carrier counts as given up. The screening length is 2π times the in-plane polarisability. One-electron levels are Kohn–Sham eigenvalues above that method's valence band, aligned by the far atoms with no charge correction. They're among the ten bands on either side of the last filled one, less those that spread over the cell. Without spin or spin–orbit coupling each holds two electrons. HSE06's solid reservoirs have r²SCAN+rVV10's cells, which are scaled to its own minimum unless they hold layers, chains or molecules. In a limit that is rich in one of the host's elements, the monolayer sets the other's, and no further compound is considered. A method in which the monolayer is unstable against its elements has no such limits. Heights count from the bent sheet, and nearest atoms are in Å from the defect's middle, with z along the normal. Moments are Hirshfeld's. A small v is a vacancy.", "notes": ["At the charge +2, r²SCAN+rVV10 didn't hold a further hole at the defect.", "At the charge -2, r²SCAN+rVV10 didn't hold a further electron at the defect."], "host_values": {"lattice_constants_Å": {"HSE06": [3.823], "r²SCAN+rVV10": [3.815], "rev-vdW-DF2": [3.848]}, "bonds_in_HSE06_Å": {"Sn–Se": [2.7]}, "band_gap_eV": {"HSE06": 1.52, "screened hybrid": 2.36, "r²SCAN+rVV10": 1.1, "rev-vdW-DF2": 0.71, "r²SCAN+rVV10 with spin–orbit coupling": 1.08, "G₀W₀ from r²SCAN, on HSE06's structure": 2.19}, "valence_band_from_the_vacuum_eV": {"HSE06": -6.58, "screened hybrid": -7.05, "r²SCAN+rVV10": -6.34, "rev-vdW-DF2": -6.17, "r²SCAN+rVV10 with spin–orbit coupling": -6.29}, "static_screening_length_in_r²SCAN+rVV10_Å": 57.8, "carriers_trapped_by_the_perfect_sheet": {"about": "In the same cells and methods, the sheet with no defect was searched for a pair of holes or of electrons that traps itself, from joined atoms and broken bonds, and in HSE06 for a single carrier, from a few distortions. A positive depth means that they are lower trapped than in the band, and a negative one that the state is metastable. No barrier to trapping was calculated, and none of this was checked against a measurement.", "states": [{"carriers": "two holes", "structure_in_HSE06": "Of the host's atoms, these have drawn together: Se–Se from 3.82 to 2.39 Å. Of the host's atoms, these have drawn apart: Se–Sn from 2.70 to 3.85 Å (×2). The sheet bends by 0.2 Å across the cell.", "transition": "(+2/0)", "above_the_valence_band_eV": {"HSE06": -0.08, "screened hybrid": 0.24, "r²SCAN+rVV10": -0.44}}]}, "formation_energy_eV_per_formula_unit": {"HSE06": -1.22, "r²SCAN+rVV10": -1.11, "rev-vdW-DF2": -0.81}}, "formation_energy_when_neutral_eV": {"caution": "Some of these results are doubtful; see the notes after them.", "from graphite, N₂ gas and solid Se (P3_121)": {"HSE06": 2.89, "r²SCAN+rVV10": 2.62, "rev-vdW-DF2": 2.22}, "on the two limits": "They are lower bounds, since a guest's own compounds with the host's elements may form first, which can raise them by several eV.", "Sn-rich, with C from graphite and N from N₂ gas": {"HSE06": 2.28, "r²SCAN+rVV10": 2.07, "rev-vdW-DF2": 1.81}, "Se-rich, with C from graphite and N from N₂ gas": {"HSE06": 2.89, "r²SCAN+rVV10": 2.62, "rev-vdW-DF2": 2.22}, "notes_on_the_results": {"caution": ["A carrier spreads over the cell, so this value depends on the cell's size. In r²SCAN+rVV10 it moves by +0.18 eV from Γ to the zone's boundary."]}}, "charge_with_the_Fermi_level_at_mid_gap": {"HSE06": "+1", "screened hybrid": "+1", "r²SCAN+rVV10": "+1", "rev-vdW-DF2": "+1"}, "charges_stable_within_the_gap": {"HSE06": [1, 0], "screened hybrid": [1, 0, -1]}, "charge_transition_levels": [{"transition": "(+1/0)", "caution": "Some of these results are doubtful; see the notes after them.", "from_the_vacuum_eV": {"HSE06": -5.42, "screened hybrid": -5.44, "r²SCAN+rVV10": -5.57, "rev-vdW-DF2": -5.78, "r²SCAN+rVV10 with spin–orbit coupling": -5.55}, "above_the_valence_band_eV": {"HSE06": 1.16, "screened hybrid": 1.61, "r²SCAN+rVV10": 0.77, "rev-vdW-DF2": 0.39, "r²SCAN+rVV10 with spin–orbit coupling": 0.74}, "below_the_conduction_band_eV": {"HSE06": 0.36, "screened hybrid": 0.75, "r²SCAN+rVV10": 0.33, "rev-vdW-DF2": 0.32, "r²SCAN+rVV10 with spin–orbit coupling": 0.33}, "notes_on_the_results": {"caution": ["A carrier spreads over the cell, so this is a shallow, band-like level whose depth is mostly set by the cell's size, above all in the screened hybrid. In r²SCAN+rVV10 it moves by +0.14 eV from Γ to the zone's boundary."]}}, {"transition": "(0/-1)", "caution": "Some of these results are doubtful; see the notes after them.", "from_the_vacuum_eV": {"HSE06": -4.8, "screened hybrid": -4.88, "r²SCAN+rVV10": -4.98, "r²SCAN+rVV10 with spin–orbit coupling": -4.97}, "above_the_valence_band_eV": {"HSE06": 1.78, "screened hybrid": 2.16, "r²SCAN+rVV10": 1.36, "r²SCAN+rVV10 with spin–orbit coupling": 1.33}, "below_the_conduction_band_eV": {"HSE06": -0.26, "screened hybrid": 0.2, "r²SCAN+rVV10": -0.25, "r²SCAN+rVV10 with spin–orbit coupling": -0.25}, "notes_on_the_results": {"caution": ["A carrier spreads over the cell at one of the two charges, so this value depends on the cell's size. In r²SCAN+rVV10 it moves by +0.26 eV from Γ to the zone's boundary. At the charge -1 the carrier is lower when spread over the cell in HSE06 and r²SCAN+rVV10, where a higher state that holds it is counted."]}}], "agreement_of_the_methods": "HSE06, r²SCAN+rVV10 and rev-vdW-DF2 agree on the sign of the formation energy from the elements, and span 0.67 eV, or 23% of the largest. HSE06, screened hybrid, r²SCAN+rVV10 and rev-vdW-DF2 agree on its charge at mid-gap. From the vacuum, the 4 functionals' (+1/0) levels span 0.36 eV, or 24% of HSE06's gap. From the vacuum, the 3 functionals' (0/-1) levels span 0.18 eV, or 12% of HSE06's gap.", "states": [{"charge": 1, "method": "HSE06", "net_spin_μB": 0, "structure": "One C lies 0.15 Å inwards and 0.50 Å sideways from a site of Se, with 1 N at 1.16 Å and 1 Sn at 2.24 Å. From it, that site's other neighbours are 2 Sn at 3.15 Å. One N lies 0.32 Å outwards and 0.57 Å sideways from a site of Se, with 1 C at 1.16 Å.", "Bader_charges_e": ["C +0.68", "N -1.37"], "one_electron_levels_in_the_gap_eV": {"HSE06": [], "r²SCAN+rVV10 with spin–orbit coupling": []}, "charge_correction_eV": 0.54, "nearest_atoms": ["C 0.46 0.27 1.40", "N -0.46 -0.27 1.85", "Sn 2.05 1.18 0.12", "Sn 0.04 -2.41 -0.19", "Sn -2.07 1.25 -0.19", "Se -1.84 -3.29 1.47", "Se -3.77 0.06 1.47", "Se 3.91 0.02 1.62", "Se 1.97 3.38 1.62", "Se 1.92 -1.03 -1.46", "Se 0.07 2.18 -1.46", "Se -1.82 -1.05 -1.54", "Se -1.90 3.27 1.53", "Se 1.88 -3.28 1.53"]}, {"charge": 0, "method": "HSE06", "net_spin_μB": 1, "structure": "One C lies 0.14 Å inwards and 0.49 Å sideways from a site of Se, with 1 N at 1.16 Å and 1 Sn at 2.24 Å. From it, that site's other neighbours are 2 Sn at 3.15 Å. One N lies 0.37 Å outwards and 0.56 Å sideways from a site of Se, with 1 C at 1.16 Å.", "Bader_charges_e": ["C +0.67", "N -1.36"], "electrons_spread_over_the_cell": 1, "one_electron_levels_in_the_gap_eV": {"HSE06": [], "r²SCAN+rVV10 with spin–orbit coupling": []}, "nearest_atoms": ["C -0.46 0.26 1.43", "N 0.46 -0.26 1.92", "Sn -2.04 1.17 0.14", "Sn -0.04 -2.42 -0.17", "Sn 2.07 1.24 -0.17", "Se 1.83 -3.31 1.49", "Se 3.78 0.07 1.49", "Se -1.98 3.37 1.64", "Se -3.91 0.03 1.64", "Se -0.07 2.17 -1.45", "Se -1.91 -1.02 -1.45", "Se 1.80 -1.04 -1.53", "Se -1.87 -3.30 1.55", "Se 1.92 3.27 1.55"]}, {"charge": -1, "method": "HSE06", "net_spin_μB": 0, "structure": "One C lies 0.37 Å inwards and 0.26 Å sideways from a site of Se, with 1 N at 1.17 Å and 2 Sn at 2.40 and 2.45 Å. From it, that site's other neighbours are 1 Sn at 2.98 Å. One N lies 0.31 Å outwards and 0.70 Å sideways from a site of Se, with 1 C at 1.17 Å.", "Bader_charges_e": ["C +0.56", "N -1.36"], "one_electron_levels_in_the_gap_eV": {"HSE06": ["1.17: filled, 62% on Se, 29% on Sn, 6% on N"], "r²SCAN+rVV10 with spin–orbit coupling": ["0.86 (×2): filled"]}, "charge_correction_eV": 0.53, "nearest_atoms": ["C 0.42 -0.23 1.18", "N -0.42 0.23 1.85", "Sn 2.15 0.90 -0.05", "Sn 0.27 -2.35 -0.04", "Sn -1.93 1.08 -0.09", "Se -1.79 3.18 1.54", "Se -3.68 -0.07 1.55", "Se 2.21 -1.29 -1.65", "Se 0.09 2.05 -1.52", "Se -1.78 -1.14 -1.52", "Se 4.08 -0.19 1.55", "Se 2.20 -3.49 1.56", "Se 2.04 3.16 1.57", "Se -1.76 -3.41 1.59"]}], "lowest_neutral_shapes_of_the_search": [{"method": "r²SCAN+rVV10, roughly, in the small cell", "above_the_lowest_eV": 0.0, "net_spin_μB": 1, "structure": "One C lies 0.39 Å inwards and 0.29 Å sideways from a site of Se, with 1 N at 1.18 Å and 2 Sn at 2.42 Å. From it, that site's other neighbours are 1 Sn at 2.95 Å. One N lies 0.27 Å outwards and 0.69 Å sideways from a site of Se, with 1 C at 1.18 Å."}, {"method": "r²SCAN+rVV10, roughly, in the small cell", "above_the_lowest_eV": 0.06, "net_spin_μB": 1, "structure": "One C lies 0.08 Å inwards and 0.54 Å sideways from a site of Se, with 1 N at 1.18 Å and 1 Sn at 2.30 Å. From it, that site's other neighbours are 2 Sn at 3.10 and 3.12 Å. One N lies 0.07 Å inwards and 0.64 Å sideways from a site of Se, with 1 C at 1.18 Å and 1 Sn at 2.30 Å."}, {"method": "r²SCAN+rVV10, roughly, in the small cell", "above_the_lowest_eV": 0.07, "net_spin_μB": 1, "structure": "One C lies 0.17 Å inwards and 0.49 Å sideways from a site of Se, with 1 N at 1.16 Å and 1 Sn at 2.25 Å. From it, that site's other neighbours are 2 Sn at 3.01 and 3.10 Å. One N lies 0.53 Å outwards and 0.50 Å sideways from a site of Se, with 1 C at 1.16 Å."}, {"method": "r²SCAN+rVV10, roughly, in the small cell", "above_the_lowest_eV": 0.14, "net_spin_μB": 1, "structure": "One C lies 0.22 Å inwards and 0.49 Å sideways from a site of Se, with 1 N at 1.17 Å and 1 Sn at 2.25 Å. From it, that site's other neighbours are 2 Sn at 3.10 Å. One N lies 0.23 Å outwards and 0.59 Å sideways from a site of Se, with 1 C at 1.17 Å."}], "run_times": ["r²SCAN+rVV10 single point in our DFT code (36 atoms): 18 s on 4 vCPUs (AMD EPYC).", "r²SCAN+rVV10 rough relaxations of the search, up to eight in turn, in our DFT code, 18 runs (37 atoms): 100 to 2,192 s each on 4 vCPUs (AMD EPYC 9755).", "relaxations with a learned potential, and not DFT (37 atoms): 10 s on one shared H100.", "r²SCAN+rVV10 single point in our DFT code, 5 runs (108 to 109 atoms): 64 to 305 s each on 16 vCPUs (AMD EPYC, AMD EPYC 9755).", "r²SCAN+rVV10 relaxation in our DFT code, 12 runs (109 atoms): 270 to 1,510 s each on 16 vCPUs (AMD EPYC 9755, Intel Xeon 6975P-C).", "HSE06 single point in our DFT code (108 atoms): 17 s on one H200.", "HSE06 relaxation in our DFT code, 8 runs (109 atoms): 19 to 62 s each on one H100.", "HSE06 search for a lower electronic state in our DFT code, 3 runs (109 atoms): 60 to 64 s each on one H100.", "r²SCAN+rVV10 search for a lower electronic state in our DFT code, 3 runs (109 atoms): 444 to 800 s each on 16 vCPUs (AMD EPYC 9755).", "screened hybrid single point in our DFT code (108 atoms): 58 s on one H200.", "screened hybrid single point with a search for a lower electronic state in our DFT code, 3 runs (109 atoms): 72 to 181 s each on one H100.", "rev-vdW-DF2 single point in our DFT code (108 atoms): 41 s on 16 vCPUs (AMD EPYC).", "rev-vdW-DF2 relaxation with a search for a lower electronic state in our DFT code, 3 runs (109 atoms): 290 to 651 s each on 16 vCPUs (AMD EPYC 9755).", "r²SCAN+rVV10 spin–orbit single point in our DFT code (108 atoms): 20 s on one H200.", "r²SCAN+rVV10 spin–orbit single point with a search for a lower electronic state in our DFT code, 3 runs (109 atoms): 16 to 53 s each on one H100."]}